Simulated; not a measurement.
{"formula": "Y3Ag3Ga8", "space_group": "Immm", "property": "Seebeck coefficient against doping and temperature", "of": {"carriers": "holes"}, "method": {"name": "Boltzmann equation at a constant relaxation time, on HSE06's bands with spin–orbit coupling, as our own script fitted them to its levels and r²SCAN's", "program": "The DFT code and BoltzTraP2 26.3.1", "known_error": "In our tests on five undoped semimetals at 300 K, it had the wrong sign in two, and missed the measured coefficients by 8 to 79 μV/K, while it gave another, Fe₂VAl, a false gap of about 1 eV. In later tests with the DFT code on ScAs and WSi₂, whose bands overlap by over 1 eV, it had the right signs, and missed their small coefficients by up to 7 μV/K. Our only test on a doped crystal whose bands overlap by over 0.1 eV in r²SCAN was Cu₃SbSe₄, which is really a semiconductor, and there it missed measured coefficients by up to 370 μV/K."}, "notes": ["Each mass is that of one parabolic band with as many holes and the same conductivity or Seebeck coefficient. Those are of the holes alone, and count the undoped crystal's own among them.", "The values without an axis are for grains of all orientations side by side.", "While one sign of carrier conducts, the coefficient depends on how the relaxation time changes with energy, and not on its length. The second set of values has scattering in proportion to the density of states, which in doped crystals missed measurements by more, nearly always falling short, and sometimes had the wrong sign. Among undoped semimetals it had the measured sign in CoSi, NbP, NbAs, TaAs and ScAs, but on r²SCAN's bands not in Fe₂VAl.", "Doping only moves the Fermi level in the static crystal's bands, which is crude at 10²¹ per cm³. Phonon drag and polarons are left out, and whether the crystal can be so doped or so heated isn't calculated."], "caution": "Some of these results are doubtful; see the notes after them.", "values": {"seebeck_coefficient_microvolt_per_K": null}, "structure": {"cell": {"a": 4.278, "b": 9.511, "c": 12.927}, "sites": [["Y", "2a", 0, 0, 0], ["Y", "4i", 0, 0, 0.3011], ["Ag", "2d", 0.5, 0, 0.5], ["Ag", "4h", 0, 0.1977, 0.5], ["Ga", "8l", 0, 0.2808, 0.143], ["Ga", "8l", 0, 0.3692, 0.3407]], "relaxed_in": "r²SCAN", "starting_structure": "a calculated one from the Materials Project"}, "ground_state": {"method": "r²SCAN", "program": "dft", "energy_above_hull_meV_per_atom": 1, "magnetic_order": "none"}, "notes_on_the_results": {"notes": ["The interpolation misses further points by about 18 meV, which is more than our check allows. So the figures are only a guide, and aren't counted as this crystal's values.", "The bands are r²SCAN's, corrected by a fit to HSE06's own levels at 51 k-points. Near the edges the fit misses a point that is left out of it by about 10 meV, on average.", "The bands have an overlap of 1.02 eV, against an overlap of 0.91 eV in r²SCAN with spin–orbit coupling. A narrow gap or an overlap can change much with the method, and these results with it. HSE06 was made self-consistent on a thin k-mesh, which can widen a narrow gap by about 0.05 eV.", "Within 0.3 eV of their top, the valence bands have maxima at a point near k = (0, 0.03, 0.39) (2 valleys), at a point near k = (0, 0.29, 0.25) (4 valleys, 0.10 eV lower), at a point near k = (0.08, 0.28, 0.01) (4 valleys, 0.10 eV lower), at a point near k = (0.14, 0, 0.18) (4 valleys, 0.13 eV lower) and further off at other points. Here k is in the reciprocal axes of the conventional cell. Valleys with a barrier of under 15 meV between them count as one.", "BoltzTraP2 interpolated the bands from 712 k-points that symmetry leaves distinct, and misses further points in and around the overlap by about 18 meV.", "If the real crystal has a gap, even HSE06 may leave it too narrow or closed, since the structure was relaxed without one, which can move the bonds that set it.", "The undoped crystal's own electrons and holes change the coefficient by 10 μV/K or more up to 10²¹ per cm³ at 300 K, up to 10²¹ at 600 K and up to 10²¹ at 900 K, and the second set's often at heavier doping and lower temperature too. Those values, of which some even have their sign reversed, hang on the overlap, and on giving electrons and holes the same relaxation time.", "The undoped values hang on the overlap, and the coefficient above all on the assumption that electrons and holes have the same relaxation time. At 300, 600 and 900 K the two sets disagree even in its sign, so the bands alone don't settle it.", "The highest power factor is sought among the dopings of 10¹⁷ to 10²¹ per cm³ that give the coefficient the carriers' own sign, and leave the Fermi level within 0.5 eV of the overlap. At 300 K it is still rising at one of those limits. At 600 and 900 K there is no such doping. At 300 K its coefficient is under 100 μV/K in size, so the carriers' own conduction of heat would leave a poor thermoelectric."]}, "run_times": {"this_property": ["r²SCAN+SOC single point with band energies, 15 runs (14 atoms, 288 k-points): from 27 s (bands at 4 k-points) to 62 s (bands at 66 k-points) on 16 vCPUs (AMD EPYC), summing to 13 min.", "Gaussian-process model of a hybrid's correction to the bands, 4 runs: 1 to 2 s each on 4 vCPUs (AMD EPYC), summing to 7 s.", "HSE06+SOC single point with band energies, 6 runs (14 atoms, 20 k-points, light settings): from 67 s (bands at 6 k-points) to 91 s (bands at 9 k-points) on 32 vCPUs (AMD EPYC), summing to 7.8 min.", "BoltzTraP2, band interpolation and Boltzmann transport (14 atoms, 13 bands, 712 irreducible k-points): 21 s on 4 vCPUs (AMD EPYC).", "BoltzTraP2, band interpolation and search for valleys (14 atoms, 13 bands, 712 irreducible k-points): 15 s on 4 vCPUs (AMD EPYC).", "Together these used 7.6 vCPU-hours."]}}